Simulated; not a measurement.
{"step": "CH3OH* + F* → CH3O* + HF*", "covered_by": "F*, 14 in the cell, or 12.8 a nm²", "face": "Ir(211)", "about": "Part of a network of reactions for the thermal atomic layer deposition of Ir on itself. The slab was cut from the crystal at rev-vdW-DF2's lattice (a = 3.859 Å), and is 8.5 Å thick, with its lowest 50% of atoms held. It has (111) terraces three atoms wide, between (100) steps. In rev-vdW-DF2's tests of this slab with Cl, CO and an adatom, a finer k-mesh than the energies' moved an energy of adsorption by up to 0.008 eV (0.4%), a wider cell (where the site was the same) by 0.009 eV (0.5%), and more held layers by 0.02 eV (1.2%), where the percentages are of those energies' mean size.", "method": "Plane-wave PAW DFT in our DFT code. rev-vdW-DF2 made the structures and vibrations, from starts that learned potentials proposed, and r²SCAN+rVV10, optB88-vdW and RPBE are single points on those structures. optB88-vdW is close kin to rev-vdW-DF2, so their agreement shows little. RPBE has no dispersion, so it binds large fragments too weakly, to the slab and to each other. A star marks what is adsorbed. Energies are electronic, with no zero-point energy unless they say so. PET-MAD ran with D3 dispersion. The slab is Ir72, with its lowest 36 atoms held, in a cell of 1.09 nm² by 25 Å, with a dipole correction. Its k-mesh is 2×2 shifted for structures and 3×3 shifted for energies, which are extrapolated from a Gaussian smearing of 0.2 eV. Each energy had a search for lower electronic states. rev-vdW-DF2's also tested for a magnet, and the other methods have spin only where it found one. In a bond or a structure the slab's atoms are marked (s) and the layer's (l), and z is from the slab's highest atom under the layer alone. Atoms count as bonded within 1.22 times the sum of their covalent radii plus 0.1 Å, and hollows of different stacking aren't told apart. Wavenumbers are with the slab held still, so by the reduced mass the stretch of a bond to one of its atoms is too low, by up to about half where that atom is much the lighter. The layer is held still too, so the stretch of a heavy atom's bond to one of its light atoms can be several times too low. The layer's copies are spectators, and whatever the equation names is added to them. Every structure has that same count, which stay whole on the slab but are arranged anew, and its energy is taken against the layer alone, as its own search arranged it, which needn't be the lowest way. What is added can squeeze the spectators into the rest of a small cell, which can cost more than on a wide face at this coverage. Only a metal atom that is added, bare or in a complex, may bond to spectators, and not if one of its ligands is their like. Any other bond to one counts as another species, and so as another step. Whether such a layer would form, or last at a process's temperature, isn't tested here. Each reactant and product is at its lowest found, in a cell of its own with the whole layer.", "the_layer_alone_in_rev-vdW-DF2": {"copies_by_their_bonds": {"F to 2 Ir": 8, "F to 1 Ir": 6}}, "search": "The learned potential PET-MAD began 18 scans and 40 guesses with the bonds half made, tried tops in 112 further arrangements of the spectators, and refined the lowest. DFT tried 3 of its lowest paths, and a lower one may exist. Moves between sites, of the spectators too, are taken to be faster than the step.", "known_errors": ["Against 15 barriers of small molecules on Ru, Rh, Ir and NiAl, derived from measurements (three are those of functionals that match molecular beams, one of them RPBE), the mean absolute error was 0.41 eV (46% of the mean size) in rev-vdW-DF2, 0.50 (55%) in r²SCAN+rVV10, 0.35 (39%) in optB88-vdW and 0.16 (18%) in RPBE. On average rev-vdW-DF2 put the 7 from the gas 0.56 eV (77%) too low, the 5 splittings on the surface 0.29 eV (31%) too low and the 3 recombinations 0.28 eV (22%) too high. In rev-vdW-DF2, 29 differences between them of over 0.2 eV (0.87 on average) were 58% off, and 86% had the right sign. So rev-vdW-DF2 missed our pass mark (0.2 eV and 25%, with differences under 50% off and 85% right in sign). RPBE met it. Trends between faces are barely tested. No measured case had a halogen, a precursor or a large ligand, or was on Mo or a silicide.", "That check is of clean faces. Among spectators only two values were checked, water's binding among O on Ru and CO's barrier to burning among O on Rh (with 0.44 of a layer, against the measured 0.5), and the mean absolute error was 0.18 eV (20% of the mean size) in rev-vdW-DF2, 0.33 (37%) in r²SCAN+rVV10, 0.18 (21%) in optB88-vdW and 0.27 (30%) in RPBE. These are too few for a pass.", "A lower arrangement may exist. A fragment that is no step's reactant has seldom had such a start.", "Of 161 random states and tops on covered faces, a search twice as long from another seed found one lower by over 0.1 eV for 29 (18%), by 1.12 eV at most, and only a higher one for 25. It found one for 1 of the 2 that had none.", "In 14 random cases with no spin in the narrower cells, VASP's r²SCAN+rVV10 gave the saddles' heights over their two ends within 0.008 eV of this program's on average (1.0% of their mean size), and 0.04 eV at worst."], "outcome": "The top is a saddle that was converged on DFT's forces, with a negative curvature along its mode. DFT relaxations from its two sides gave the structures before and after it. Those could stop at 0.05 eV/Å, so either may be a shelf and no true minimum.", "top_above_the_reactants_eV": {"covered": {"rev-vdW-DF2": 0.64, "r²SCAN+rVV10": 0.01, "optB88-vdW": 0.62, "RPBE": 1.09, "range": "1.08 eV, 183% of their mean size (0.63 eV without RPBE)"}, "clean": {"rev-vdW-DF2": 0.23, "r²SCAN+rVV10": 0.29, "optB88-vdW": 0.23, "RPBE": 0.23}}, "top_above_the_products_eV": {"covered": {"rev-vdW-DF2": -0.08, "r²SCAN+rVV10": 0.39, "optB88-vdW": -0.11, "RPBE": -0.49, "range": "0.88 eV, 329% of their mean size (0.50 eV without RPBE)"}, "clean": {"rev-vdW-DF2": 0.15, "r²SCAN+rVV10": 0.12, "optB88-vdW": 0.13, "RPBE": 0.19}}, "reaction_energy_eV": {"covered": {"rev-vdW-DF2": 0.72, "r²SCAN+rVV10": -0.38, "optB88-vdW": 0.73, "RPBE": 1.58, "range": "1.96 eV, 230% of their mean size (1.11 eV without RPBE)", "signs": "differ"}, "clean": {"rev-vdW-DF2": 0.08, "r²SCAN+rVV10": 0.17, "optB88-vdW": 0.09, "RPBE": 0.04}}, "rise_of_the_top_from_the_clean_face_eV": {"rev-vdW-DF2": 0.47, "r²SCAN+rVV10": 0.75, "optB88-vdW": 0.48, "RPBE": 0.74, "range": "0.28 eV, 46% of their mean size (0.28 eV without RPBE)", "signs": "agree"}, "rates": {"about": "By transition-state theory, at kT/h over the highest in free energy of the top and the two sides, with no tunnelling, diffusion or count of equivalent paths. Where two fragments meet, a constant is per site, and is to be multiplied by both coverages. The adsorbate's atoms vibrate harmonically on a rigid slab, with imaginary modes and those under 50 cm⁻¹ raised to that, which understates the entropy of what is loosely bound. They leave out the layer's own vibrations and the entropy of its arrangements.", "°C": [200, 300, 400], "forward": {"rev-vdW-DF2_zero_point_change_to_the_top_eV": -0.08, "rev-vdW-DF2_prefactor_over_the_top_at_300_°C_per_s": "7.9e+12", "log10_rate_constant_per_s": {"rev-vdW-DF2": [6.0, 7.3, 8.2], "r²SCAN+rVV10": [13.0, 13.1, 13.1], "optB88-vdW": [5.9, 7.2, 8.1], "RPBE": [-3.1, -0.3, 1.7], "range": [16.1, 13.4, 11.4], "range_without_RPBE": [7.1, 5.9, 5.0]}}, "backward": {"rev-vdW-DF2_zero_point_change_to_the_top_eV": 0.0, "rev-vdW-DF2_prefactor_over_the_top_at_300_°C_per_s": "1.3e+13", "log10_rate_constant_per_s": {"rev-vdW-DF2": [13.0, 13.1, 13.1], "r²SCAN+rVV10": [8.3, 9.2, 9.9], "optB88-vdW": [13.0, 13.1, 13.1], "RPBE": [13.0, 13.1, 13.1], "range": [4.7, 3.9, 3.2], "range_without_RPBE": [4.7, 3.9, 3.2]}}}, "in_rev-vdW-DF2": {"apart": {"CH3OH*": "O to 1 Ir", "F*": "F to 1 Ir", "CH3O*": "O to 2 Ir", "HF*": "F to 1 Ir"}, "along_the_path": {"before": {"eV_against_the_top_on_the_structures_mesh": -0.46, "parting_O5–H6_Å": 1.0, "forming_H6–F7_Å": 1.73, "bonded": "O to 1 Ir; F to 1 Ir"}, "top": {"eV_against_the_top_on_the_structures_mesh": 0.0, "parting_O5–H6_Å": 1.93, "forming_H6–F7_Å": 0.97, "bonded": "O to 1 Ir; F to 1 Ir"}, "after": {"eV_against_the_top_on_the_structures_mesh": -0.17, "parting_O5–H6_Å": 2.55, "forming_H6–F7_Å": 1.04, "bonded": "O to 1 Ir; F to 1 Ir"}}, "at_the_top": {"bonds_to_the_slab_Å": {"O5–Ir(s)": [1.92], "F7–Ir(s)": [2.26]}, "own_bonds_Å": {"C1–H2": 1.1, "C1–H3": 1.1, "C1–H4": 1.1, "C1–O5": 1.43, "H6–F7": 0.97}, "bader_charge_e": -0.1, "bader_charges_e": {"C1": 0.44, "H2": 0.09, "H3": 0.08, "H4": 0.06, "O5": -0.84, "H6": 0.73, "F7": -0.65}, "work_function_eV": {"the_layer_alone": 7.7, "with_it": 7.3}, "wavenumbers_cm-1": "520i 102 130 169 206 212 238 242 301 521 920 939 1075 1118 1386 1398 1414 2933 3012 3032 3238", "to_the_nearest_spectators_Å": ["H6–F(l) 1.90", "H2–F(l) 2.31", "F7–F(l) 2.54"], "structure_Å": "C1 0.00 0.00 2.88; H2 1.09 -0.04 2.79; H3 -0.35 1.04 2.83; H4 -0.32 -0.45 3.83; O5 -0.63 -0.79 1.86; H6 -2.54 -1.06 1.84; F7 -3.07 -1.71 1.36; Ir(s) -0.29 -0.53 -0.02; Ir(s) -2.70 -1.29 -0.83; F(l) -2.68 0.84 1.82; F(l) 2.13 -1.86 1.80; F(l) -3.23 -4.12 0.56"}}, "notes": ["HF* is bound differently on the clean face (no bond to the slab), so the two faces' values are of unlike states.", "On the clean face, the saddle's mode hardly changes the reacting O–H or H–F distance, so it's mainly another motion, such as a turn, a slide or an approach to the slab.", "Where a top lies below the reactants or the products, the barrier is only the rise to the higher of those."], "doubts": ["Some of these results are doubtful; see the notes after them."], "notes_on_the_results": {"doubts": ["In rev-vdW-DF2 2 of 6 starts of HF* didn't stay as they were. The lowest of those bonded to a spectator, or changed or pushed off one, 0.01 eV below the given state, which may be short-lived."]}, "run_times": ["a search for a fragment's layers with the learned potential PET-MAD (98 atoms): 3,313 s on 16 vCPUs (AMD EPYC).", "anneals by molecular dynamics, and relaxations with a learned potential, and not DFT (86 atoms): 99 s on one shared H100.", "relaxations with a learned potential, and not DFT (86 atoms): 2 s on one shared H100.", "rev-vdW-DF2 relaxation of a slab in our DFT code, 5 runs (86 atoms): 66 to 174 s each on 16 vCPUs (AMD EPYC, Intel Xeon).", "rev-vdW-DF2 single point on a slab in our DFT code, with a search for lower electronic states, 3 runs (86 to 93 atoms): 36 to 690 s each on 16 vCPUs (AMD EPYC, Intel Xeon).", "a search for a fragment's poses with the learned potential PET-MAD (78 atoms): 302 s on 16 vCPUs (Intel Xeon).", "a search for a step's saddles with the learned potential PET-MAD, 2 runs (79 to 93 atoms): 2,120 to 2,297 s each on 16 vCPUs (AMD EPYC, Intel Xeon).", "a search for a fragment's poses among spectators with the learned potential PET-MAD (92 atoms): 600 s on 16 vCPUs (Intel Xeon).", "rev-vdW-DF2 search for a saddle and its ends in our DFT code, with the learned potential PET-MAD choosing the steps (93 atoms): 1,959 s on 16 vCPUs (Intel Xeon).", "r²SCAN+rVV10 single point on a slab in our DFT code, with a search for lower electronic states, 2 runs (86 to 93 atoms): 187 to 232 s each on 16 vCPUs (AMD EPYC).", "optB88-vdW single point on a slab in our DFT code, with a search for lower electronic states, 2 runs (86 to 93 atoms): 60 to 75 s each on 16 vCPUs (AMD EPYC).", "RPBE single point on a slab in our DFT code, with a search for lower electronic states, 2 runs (86 to 93 atoms): 53 to 145 s each on 16 vCPUs (AMD EPYC, Intel Xeon).", "rev-vdW-DF2 force constants of an adsorbate by finite differences in our DFT code, 2 runs (93 atoms): 449 to 493 s each on 16 vCPUs (AMD EPYC, Intel Xeon)."]}